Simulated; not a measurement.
{"formula": "TiRh", "space_group": "P4/mmm", "property": "relaxed structure and ground state", "method": {"name": "r²SCAN0", "program": "dft", "in_general": "The crystal is relaxed with density functional theory in a plane-wave PAW code, using r²SCAN0, a hybrid of r²SCAN with a quarter of exact exchange, with spin. DFT starts from a learned potential's guess (PET-MAD or PET-OMat) where that lies near the starting structure, and from the starting structure too where the guess goes far. A few collinear magnetic orders are tried wherever a moment survives, and the relaxation keeps the starting symmetry unless such an order lowers it. All this is at 0 K, for perfectly ordered crystals, without zero-point energy, spin–orbit coupling, a Hubbard U or long-range dispersion forces. Here r²SCAN relaxes each crystal first and searches its magnetic orders. r²SCAN0 then relaxes it again on a coarser k-mesh, and its energy is corrected to the usual mesh by the change that r²SCAN shows between the two. In HSE06, where we tested it, that leaves an error of about 2 meV per atom in an insulator, and up to 20 in a metal. Where both functionals give a crystal no moments and a gap of over 0.15 eV, and r²SCAN shows that the coarser mesh displaces its structure, that is corrected in the same way.", "caveats": ["In a magnetic alloy or element, r²SCAN0 has several states of the d orbitals, and one of lower symmetry may lie below this one. In our tests in HSE06 one did in four of eight such metals, by 0.04 to 0.21 eV per atom."]}, "notes": ["In a magnetic alloy or element, r²SCAN0 has several states of the d orbitals, and one of lower symmetry may lie below this one. In our tests in HSE06 one did in four of eight such metals, by 0.04 to 0.21 eV per atom.", "r²SCAN0 began from r²SCAN's result, and ran on a coarser k-mesh. Its energy is corrected to the usual mesh by the change that r²SCAN shows between the two, which in a metal leaves it uncertain by 5 to 20 meV per atom."], "values": {"volume_Å3_per_atom": 14.5, "density_g_per_cm3": 8.63, "formation_energy_eV_per_atom": -0.959, "band_gap_eV": 0.0, "magnetic_order": "antiferromagnetic", "net_spin_moment_μB_per_formula_unit": 0.0, "largest_atomic_spin_moment_μB": 0.54}, "structure": {"cell": {"a": 2.926, "c": 3.387}, "sites": [["Ti", "1a", 0, 0, 0], ["Rh", "1d", 0.5, 0.5, 0.5]], "relaxed_in": "r²SCAN0", "starting_structure": "a calculated one from the Materials Project", "before_relaxation": {"space_group": "P4/mmm", "cell": {"a": 2.941, "c": 3.411}, "sites": [["Ti", "1a", 0, 0, 0], ["Rh", "1d", 0.5, 0.5, 0.5]]}}, "notes_on_the_results": {"notes": ["Relaxed TiRh: space group P4/mmm, 2 atoms in the primitive cell, 14.50 Å³ per atom, 8.63 g/cm³", "Neighbours: Ti has 8 Rh at 2.67 Å and 6 Ti (4 at 2.93 and 2 at 3.39 Å). Rh has 8 Ti at 2.67 Å and 4 Rh at 2.93 Å [cuboctahedron].", "Formation energy: −0.959 eV per atom, from ω-Ti (space group P6/mmm, ferrimagnetic in the lowest state that our search found in r²SCAN0, unlike the real metal; r²SCAN0 puts this form 99 meV per atom lower than hcp Ti) and fcc Rh (space group Fm-3m).", "Magnetism: undecided, since the lowest states are too close to rank with confidence. The results here are for one of them, which is antiferromagnetic, with no net moment. That doubt is from r²SCAN's search. Spins are parallel out to 2.93 Å, and opposed in all of the Ti–Ti pairs at 3.39 Å and in none at 4.14 Å. The spins form alternating (001) layers, 3.4 Å apart. The moments within atomic spheres, whose radii are about 0.4 of each atom's shortest bond and so grow with it, are Ti ±0.54 μB. This order is the lowest that a search in r²SCAN found from seven collinear starts. In r²SCAN itself, the best order with opposed spins lies 2.3 meV per Ti below the state without moments.", "r²SCAN had relaxed the crystal to 14.72 Å³ per atom.", "Band gap (r²SCAN0): none, so it is a metal."]}, "run_times": {"this_calculation": ["r²SCAN single point, 14 runs: from 3 s (2 atoms, 288 k-points, spin-polarised) to 19 s (4 atoms, 3,584 k-points, spin-polarised) on 4 vCPUs, summing to 1.9 min.", "r²SCAN relaxation, 3 runs (5 steps): from 8 s (2 atoms, 2,880 k-points) to 33 s (4 atoms, 3,388 k-points, spin-polarised) on 4 vCPUs, summing to 54 s.", "r²SCAN relaxation, 2 runs (2 atoms, 6,776 k-points, spin-polarised, 4 steps): 9 to 13 s each on 16 vCPUs (Intel Xeon).", "r²SCAN0 single point, 2 runs: 2.3 min (2 atoms, 2,028 k-points) and 24 min (4 atoms, 1,014 k-points, spin-polarised) on 16 vCPUs (Intel Xeon).", "r²SCAN0 relaxation (4 atoms, 1,014 k-points, spin-polarised, 6 steps): 17 min on 16 vCPUs (AMD EPYC).", "Together these used 12 vCPU-hours."]}}